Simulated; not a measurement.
{"formula": "HfVO4", "space_group": "P2/c", "property": "effective masses", "method": {"name": "r²SCAN+U without spin–orbit coupling or phonons, as the bare bands' conductivity masses, averaged over each edge's carriers at 300 K", "program": "The DFT code and BoltzTraP2 26.3.1"}, "notes": ["A carrier's mass is the harmonic mean over directions.", "The distance to the next band is the least at one k-point, among the states within 0.1 eV of the edge.", "The moments are held in their order, which a real crystal may have lost at 300 K. Another order, even of nearly the same energy, can halve or double a heavy mass.", "Values are capped at 50 mₑ. A heavier mass is only rough, and the interpolation's noise can make it far too light.", "These masses can depend strongly on the U, and with the same U two codes differed by a quarter in one of our tests. Real carriers in such a crystal may hop as small polarons, which are left out.", "The remaining notes are on the crystal's structure and ground state.", "r²SCAN+U can choose the wrong magnetic order, or give one to a crystal that really has none.", "A U can give moments to a compound with one d electron that really has none, as it does the metal SrVO₃, and VO₂, whose ions really pair."], "caution": "Some of these results are doubtful; see the notes after them.", "values": {"electron_mass_mₑ": 5.6, "electron_masses_by_direction_mₑ": {"along c": 3.8, "along b": 3.8, "normal to the bc plane": "over 50"}, "electron_density_of_states_mass_mₑ": 5.7, "effective_density_of_conduction_states_at_300_K_per_cm3": 3.4e+20, "distance_to_the_next_conduction_band_of_its_spin_eV": 0.4, "hole_mass_mₑ": 8.6, "hole_masses_by_direction_mₑ": {"along b": 5.7, "along c": 6.6, "normal to the bc plane": 48}, "hole_density_of_states_mass_mₑ": 7.6, "effective_density_of_valence_states_at_300_K_per_cm3": 5.2e+20, "distance_to_the_next_valence_band_of_its_spin_eV": 0.31}, "structure": {"cell": {"a": 4.852, "b": 5.116, "c": 5.002, "beta": 96.78}, "sites": [["Hf", "2e", 0, 0.2389, 0.25], ["V", "2f", 0.5, 0.6985, 0.25], ["O", "4g", 0.2365, 0.0789, 0.5948], ["O", "4g", 0.2527, 0.4359, 0.9822]], "relaxed_in": "r²SCAN+U (U = 1 eV on V)", "starting_structure": "a calculated one from the Alexandria database"}, "ground_state": {"method": "r²SCAN+U", "program": "dft", "energy_above_hull_meV_per_atom": 10, "magnetic_order": "antiferromagnetic"}, "notes_on_the_results": {"notes": ["Electrons: 3.79 mₑ along c, 3.81 along b and 170 normal to the bc plane, with a harmonic mean of 5.64. Their density-of-states mass, with all bands and valleys, is 5.70 mₑ. At the edge's own wavevector, the next band of its spin lies 0.67 eV higher. Among the states within 0.1 eV of the edge, that vertical distance falls to about 0.40 eV.", "The gap of these bands, 1.18 eV, is well under HSE06's, 2.79, but HSE06 can overstate the gaps of such compounds, so either may be the nearer.", "The magnetic cell is twice as large as the crystal's primitive cell. That folds the bands, so the next band can be the same one, brought from another wavevector."], "on_the_method": {"known_error": "We have no test on magnets or on bands as narrow as its electrons' and holes', whose masses depend strongly on the functional and the U, and whose real carriers often hop as small polarons."}}, "run_times": {"this_property": ["r²SCAN+U single point with band energies, 5 runs (24 atoms, 160 k-points, spin-polarised): from 21 s (bands at 5 k-points) to 62 s (bands at 320 k-points) on 16 vCPUs (AMD EPYC), summing to 3.9 min.", "BoltzTraP2, band interpolation and Boltzmann transport (24 atoms, 8 bands, 331 irreducible k-points): 7 s on 4 vCPUs (Intel Xeon).", "Together these used 63 vCPU-minutes."]}}